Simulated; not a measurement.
{"material": "amorphous SiO₂/largely crystalline HfO₂ with an oxide layer of 50% Tb and 50% Zr", "family": "dipole layers between amorphous silica and largely crystalline hafnia", "design": {"dopant": "Zr", "codopant": "Tb", "share": 50}, "added_cations_1e14_per_cm2": {"Tb": 3.63, "Zr": 3.63}, "method": "Learned potentials made this structure. NEP89 quenched the two films, and PET-MAD relaxed them, and then, with every mass set to 25 u, melted the middle of the stack at 5000 K, held it at 3200 K for 4.5 ps, cooled it to 1400 K in 9 ps and then to 100 K, and relaxed it. r²SCAN in our DFT code at 500 eV (PAW, Γ point, dipole correction) then relaxed it for up to 12 steps, towards 0.12 eV/Å. Atoms tagged 0 stayed where the potentials put them, and those tagged 2 moved as one body. The undoped stacks' and crystalline oxides' values were calculated beforehand in our DFT code, with the same PAW files. A threshold shift is the vacuum step of a blank, which is the same stack with a layer of HfO₂, less this stack's. The learned potential is poor for open 4f shells, so it melted Y in place of Tb, and only the DFT relaxation tells the two apart. There Tb is trivalent, with its 4f electrons held in the core, so their levels are left out of the gap.", "check_against_measurements": "This method missed its check: for six elements, differences between mean shifts were 0.32 V off, where 0.25 was allowed and predicting no change gives 0.44. That supports a large change's direction, and not its size. The other quantities are unchecked. No measured shift was compared for Tb. No measured shift was compared for Zr.", "limits": "There is no silicon channel, gate metal or fixed charge, and the layer was put at the interface by hand. The potentials have no explicit long-range electrostatics. PET-MAD's energies favour large dipoles more than r²SCAN's do, so it probably exaggerates differences between layers. The slab's free faces can set its gap. The melt's height is fixed by an assumed volume for each oxide, which the added thickness mostly repeats.", "note": "This is one small glass. Its step scatters from glass to glass by 0.6 to 1.2 V, depending on the layer, so only the mean of many is a prediction. A state's shares are as our DFT code divides it among the atoms, and another division would give other shares.", "caution": "Some of these results are doubtful; see the notes after them.", "zero_of_the_shifts": "The blank only adds HfO₂ to HfO₂, which should shift nothing, yet its vacuum step lies 0.26 ± 0.05 V from that of the stack with no layer, for an unknown cause. So the zero of these shifts is unsure by about that much, and those from the blank were mostly more negative than the measured ones.", "threshold_shift_of_all_cells_V": {"mean": -0.348, "standard_error": 0.06, "cells": 125, "mean_from_the_stack_with_no_layer": -0.085}, "r2SCAN": {"vacuum_step_hafnia_less_silica_eV": -0.473, "slab_gap_eV": 4.195, "highest_filled_state_shares": {"O": 0.94, "Si": 0.0, "Hf": 0.05, "Tb": 0.01, "Zr": 0.0}, "lowest_empty_state_shares": {"O": 0.38, "Si": 0.01, "Hf": 0.26, "Tb": 0.03, "Zr": 0.32}, "threshold_shift_V": -1.368, "largest_force_left_eV_per_angstrom": 0.085, "dopants": {"Tb": {"effective_coordination_number": 5.41, "oxygen_bond_angstrom": 2.299, "share_of_its_oxygens_on_Si": 0.32, "share_of_its_oxygens_on_Hf": 0.58}, "Zr": {"effective_coordination_number": 5.23, "oxygen_bond_angstrom": 2.077, "share_of_its_oxygens_on_Si": 0.33, "share_of_its_oxygens_on_Hf": 0.5}}, "Si_O_Si_bridges": 43, "oxygens_on_one_Si": 10, "O_O_bonds": 0}, "structure_from_the_learned_potentials": {"cell_angstrom": [10.5, 10.5, 30.0], "elements": "O Si O Si O O Si Si O Si O Si O O O O Si O O O O Si Si O O O Si O O O O O Si O O O O Si O O O O Si O O Si Si Si O O O Si O O Si O O O O O O Si Si O O O O O Si Si Si Si O Hf O O Hf O O O Hf Hf O O O Hf O Hf O Hf O O Hf O O O O Hf O O O O O Hf Hf O O Hf Hf O O Hf Hf O Hf O O Hf O O O O O O O O Hf O Hf O Hf O O O O O O Hf O O O Hf Hf Hf Tb Tb O O Tb Zr Zr O O O Zr O O O O O Tb O O O O Zr", "tags": "0011100001111100010101111001100101010111011010111111001101100000000000111122222221121211112122221211111121212222222221211112222111221212111121111111111111111111111111", "positions_angstrom": [[10.264, 2.8, 5.737], [2.263, 7.018, 7.281], [10.092, 4.966, 12.54], [6.685, 6.094, 14.413], [3.971, 7.75, 10.95], [3.798, 2.827, 8.526], [10.419, 5.594, 7.777], [8.931, 3.667, 6.245], [3.517, 6.931, 6.278], [4.99, 8.656, 11.855], [7.877, 5.96, 15.547], [4.391, 2.63, 10.003], [9.273, 3.096, 15.162], [5.323, 10.07, 11.136], [2.628, 7.058, 8.862], [5.298, 7.05, 8.102], [6.586, 6.3, 8.694], [3.341, 7.298, 15.355], [7.691, 7.498, 8.759], [8.736, 6.732, 10.982], [1.378, 5.684, 7.098], [5.123, 1.135, 15.74], [4.618, 3.696, 14.757], [9.115, 2.515, 10.223], [10.426, 0.466, 11.107], [4.754, 1.205, 6.585], [3.985, 2.627, 6.922], [5.53, 4.993, 14.605], [3.766, 3.328, 13.447], [5.816, 10.239, 8.555], [1.142, 0.468, 6.367], [7.753, 1.706, 16.674], [9.658, 3.0, 8.807], [4.842, 1.741, 17.165], [2.437, 2.69, 6.373], [3.396, 1.826, 11.074], [10.167, 6.987, 8.553], [7.222, 6.496, 11.511], [4.3, 4.012, 10.897], [7.773, 0.292, 10.389], [7.506, 3.908, 5.459], [1.586, 8.758, 10.938], [6.207, 0.336, 10.015], [3.308, 9.922, 7.677], [5.696, 2.383, 14.787], [5.055, 7.336, 6.515], [0.436, 9.706, 10.23], [9.054, 7.506, 9.602], [6.473, 5.77, 10.241], [8.449, 1.496, 12.639], [9.552, 8.934, 10.042], [1.151, 5.124, 12.385], [1.452, 8.335, 6.773], [1.031, 9.946, 8.773], [2.49, 7.447, 10.425], [5.826, 1.919, 9.968], [5.306, 8.948, 6.291], [1.767, 3.737, 11.853], [6.406, 7.857, 11.841], [5.923, 6.235, 5.649], [10.247, 4.506, 8.959], [1.723, 9.815, 7.352], [6.281, 4.722, 6.22], [6.855, 5.044, 7.71], [4.933, 3.802, 6.292], [8.547, 2.899, 7.628], [9.44, 5.187, 6.555], [0.447, 2.175, 8.222], [0.943, 2.064, 6.652], [4.836, 10.209, 7.249], [3.27, 3.224, 11.935], [8.931, 1.181, 11.131], [0.228, 2.126, 20.163], [3.652, 3.044, 18.145], [0.647, 6.378, 24.477], [0.642, 8.82, 24.539], [9.396, 2.432, 24.116], [2.392, 6.427, 22.519], [4.142, 6.377, 24.476], [2.394, 1.18, 22.535], [2.393, 7.673, 24.108], [9.698, 2.246, 17.095], [8.947, 10.462, 15.239], [9.393, 9.152, 22.726], [6.61, 5.145, 17.96], [5.896, 2.432, 24.116], [6.275, 10.487, 15.54], [6.199, 1.281, 20.388], [0.817, 9.297, 17.392], [0.15, 7.698, 18.351], [5.89, 6.431, 22.518], [2.632, 1.138, 18.456], [0.646, 5.015, 23.0], [2.394, 3.898, 22.719], [7.644, 8.82, 24.541], [0.644, 3.577, 24.535], [7.6, 10.24, 20.971], [9.393, 7.676, 24.109], [7.766, 5.072, 20.807], [1.657, 5.582, 13.903], [1.512, 9.5, 14.911], [4.08, 5.129, 18.486], [4.154, 5.355, 20.925], [8.35, 7.196, 20.585], [4.144, 10.267, 23.017], [0.792, 10.322, 20.912], [9.396, 6.428, 22.522], [2.366, 5.099, 19.949], [7.645, 10.268, 23.019], [5.895, 3.903, 22.722], [7.645, 1.135, 24.494], [2.394, 2.43, 24.117], [0.644, 10.267, 23.017], [9.398, 3.898, 22.717], [7.647, 5.014, 22.998], [0.647, 1.133, 24.493], [4.142, 8.818, 24.537], [9.444, 3.712, 20.17], [4.145, 1.132, 24.492], [9.243, 0.527, 18.288], [3.757, 9.2, 17.318], [1.858, 6.818, 18.885], [8.049, 2.184, 20.344], [5.895, 9.156, 22.729], [7.647, 3.577, 24.531], [5.894, 1.184, 22.535], [5.893, 7.674, 24.108], [4.215, 8.823, 13.269], [9.435, 0.413, 20.299], [2.905, 3.088, 20.16], [4.144, 5.014, 23.0], [2.393, 9.153, 22.726], [0.506, 4.92, 20.824], [9.395, 1.179, 22.536], [0.349, 6.696, 16.502], [7.642, 6.38, 24.472], [4.244, 0.139, 20.674], [2.199, 1.249, 20.396], [5.442, 2.99, 19.568], [9.023, 6.425, 18.87], [4.143, 3.575, 24.533], [7.493, 6.768, 17.456], [7.638, 10.195, 17.174], [5.786, 4.985, 19.744], [2.096, 7.827, 13.589], [2.474, 5.78, 16.756], [1.81, 6.338, 11.43], [9.558, 8.639, 19.911], [4.964, 8.959, 19.056], [8.03, 1.676, 14.596], [10.216, 8.857, 15.484], [7.353, 5.745, 12.957], [6.574, 7.308, 19.662], [3.665, 3.844, 16.043], [4.733, 8.705, 15.465], [9.462, 3.787, 18.246], [8.825, 8.456, 17.096], [6.375, 0.055, 18.748], [3.824, 0.319, 15.222], [0.932, 1.591, 16.428], [9.885, 5.474, 14.581], [1.867, 4.143, 18.101], [10.278, 7.631, 13.981], [6.218, 8.348, 17.186], [6.156, 7.565, 14.617], [2.211, 0.088, 16.655]]}, "structure_after_r2SCAN": {"cell_angstrom": [10.5, 10.5, 30.0], "elements": "O Si O Si O O Si Si O Si O Si O O O O Si O O O O Si Si O O O Si O O O O O Si O O O O Si O O O O Si O O Si Si Si O O O Si O O Si O O O O O O Si Si O O O O O Si Si Si Si O Hf O O Hf O O O Hf Hf O O O Hf O Hf O Hf O O Hf O O O O Hf O O O O O Hf Hf O O Hf Hf O O Hf Hf O Hf O O Hf O O O O O O O O Hf O Hf O Hf O O O O O O Hf O O O Hf Hf Hf Tb Tb O O Tb Zr Zr O O O Zr O O O O O Tb O O O O Zr", "tags": "0011100001111100010101111001100101010111011010111111001101100000000000111122222221121211112122221211111121212222222221211112222111221212111121111111111111111111111111", "positions_angstrom": [[10.264, 2.8, 5.737], [2.263, 7.018, 7.281], [10.133, 4.954, 12.509], [6.728, 6.051, 14.356], [4.01, 7.761, 10.922], [3.798, 2.827, 8.526], [10.419, 5.594, 7.777], [8.931, 3.667, 6.245], [3.517, 6.931, 6.278], [5.051, 8.653, 11.82], [7.917, 5.898, 15.479], [4.432, 2.625, 9.985], [9.339, 3.054, 15.091], [5.39, 10.08, 11.132], [2.628, 7.058, 8.862], [5.298, 7.05, 8.102], [6.586, 6.3, 8.694], [3.436, 7.271, 15.266], [7.691, 7.498, 8.759], [8.75, 6.66, 10.944], [1.378, 5.684, 7.098], [5.172, 1.114, 15.638], [4.654, 3.671, 14.687], [9.124, 2.518, 10.22], [10.448, 0.464, 11.084], [4.754, 1.205, 6.585], [3.985, 2.627, 6.922], [5.542, 4.982, 14.543], [3.769, 3.304, 13.402], [5.816, 10.239, 8.555], [1.142, 0.468, 6.367], [7.8, 1.681, 16.593], [9.658, 3.0, 8.807], [4.916, 1.709, 17.067], [2.437, 2.69, 6.373], [3.439, 1.812, 11.041], [10.167, 6.987, 8.553], [7.236, 6.455, 11.477], [4.336, 4.002, 10.874], [7.824, 0.276, 10.298], [7.506, 3.908, 5.459], [1.629, 8.759, 10.933], [6.248, 0.341, 9.993], [3.308, 9.922, 7.677], [5.735, 2.369, 14.691], [5.055, 7.336, 6.515], [0.461, 9.69, 10.237], [9.059, 7.492, 9.604], [6.462, 5.742, 10.219], [8.43, 1.46, 12.573], [9.588, 8.891, 10.093], [1.19, 5.102, 12.348], [1.452, 8.335, 6.773], [1.031, 9.946, 8.773], [2.524, 7.446, 10.42], [5.87, 1.924, 9.946], [5.306, 8.948, 6.291], [1.791, 3.728, 11.766], [6.459, 7.844, 11.781], [5.923, 6.235, 5.649], [10.247, 4.506, 8.959], [1.723, 9.815, 7.352], [6.281, 4.722, 6.22], [6.855, 5.044, 7.71], [4.933, 3.802, 6.292], [8.547, 2.899, 7.628], [9.44, 5.187, 6.555], [0.447, 2.175, 8.222], [0.943, 2.064, 6.652], [4.836, 10.209, 7.249], [3.288, 3.211, 11.892], [8.951, 1.162, 11.088], [0.279, 2.071, 20.007], [3.711, 3.002, 18.045], [0.703, 6.322, 24.339], [0.698, 8.763, 24.401], [9.453, 2.375, 23.978], [2.449, 6.371, 22.38], [4.199, 6.32, 24.338], [2.45, 1.123, 22.396], [2.449, 7.617, 23.97], [9.752, 2.213, 17.015], [8.997, 10.446, 15.152], [9.45, 9.096, 22.587], [6.631, 5.129, 17.834], [5.952, 2.375, 23.978], [6.332, 10.476, 15.427], [6.254, 1.24, 20.257], [0.87, 9.266, 17.294], [0.218, 7.656, 18.239], [5.947, 6.375, 22.38], [2.719, 1.086, 18.346], [0.702, 4.958, 22.862], [2.45, 3.841, 22.581], [7.701, 8.763, 24.402], [0.701, 3.52, 24.397], [7.652, 10.182, 20.834], [9.45, 7.619, 23.971], [7.824, 5.029, 20.668], [1.729, 5.535, 13.851], [1.558, 9.474, 14.815], [4.131, 5.097, 18.389], [4.212, 5.302, 20.803], [8.423, 7.156, 20.468], [4.2, 10.21, 22.878], [0.853, 10.268, 20.776], [9.453, 6.371, 22.384], [2.417, 5.051, 19.851], [7.702, 10.211, 22.881], [5.952, 3.846, 22.583], [7.702, 1.078, 24.355], [2.451, 2.373, 23.979], [0.7, 10.21, 22.879], [9.454, 3.841, 22.579], [7.704, 4.957, 22.86], [0.704, 1.076, 24.355], [4.198, 8.762, 24.399], [9.493, 3.655, 20.058], [4.202, 1.076, 24.354], [9.283, 0.478, 18.174], [3.8, 9.161, 17.211], [1.92, 6.778, 18.783], [8.099, 2.135, 20.233], [5.952, 9.1, 22.591], [7.704, 3.52, 24.393], [5.951, 1.127, 22.396], [5.95, 7.618, 23.97], [4.293, 8.821, 13.23], [9.491, 0.356, 20.178], [2.956, 3.042, 20.051], [4.2, 4.957, 22.862], [2.449, 9.096, 22.588], [0.553, 4.866, 20.702], [9.451, 1.122, 22.398], [0.429, 6.665, 16.404], [7.699, 6.323, 24.333], [4.306, 0.089, 20.554], [2.248, 1.209, 20.272], [5.502, 2.956, 19.454], [9.09, 6.391, 18.749], [4.2, 3.518, 24.395], [7.539, 6.743, 17.38], [7.69, 10.163, 17.071], [5.844, 4.945, 19.631], [2.162, 7.786, 13.537], [2.564, 5.764, 16.686], [1.848, 6.328, 11.401], [9.617, 8.6, 19.784], [5.001, 8.92, 18.972], [8.057, 1.656, 14.533], [10.255, 8.841, 15.381], [7.353, 5.677, 12.894], [6.66, 7.278, 19.526], [3.707, 3.803, 15.974], [4.812, 8.685, 15.393], [9.491, 3.763, 18.14], [8.876, 8.414, 16.974], [6.417, 0.03, 18.625], [3.872, 0.301, 15.13], [0.981, 1.551, 16.343], [9.956, 5.412, 14.587], [1.921, 4.093, 18.005], [10.326, 7.589, 13.907], [6.266, 8.329, 17.085], [6.229, 7.533, 14.538], [2.257, 0.058, 16.554]]}, "notes_on_the_results": {"known_limit": "Where our DFT code holds a lanthanide's 4f shell in the core, it uses pslibrary's PAW files with an added f projector. That projector was set by agreement with VASP, so a repeat in VASP isn't wholly independent. "}, "run_times": ["melt and quench of 2 cells with the learned potential PET-MAD, 64 runs (166 atoms): 2,493 to 5,575 s each on 4 vCPUs (AMD EPYC, Intel Xeon).", "r²SCAN relaxation in our DFT code, 127 runs (166 atoms): 112 to 939 s each on 16 vCPUs (AMD EPYC, Intel Xeon).", "HSE06 single point in our DFT code, 4 runs (166 atoms): 434 to 899 s each on 16 vCPUs (AMD EPYC, Intel Xeon)."]}